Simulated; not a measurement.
{"formula": "SrPd8Ga4", "space_group": "I4/mmm", "property": "Bader charges", "method": {"name": "r²SCAN, with Bader's analysis of the density", "program": "our DFT code", "known_error": "In our tests on over 100 crystals, our DFT code's and VASP's mean charges of an element differed by 0.01 e in the median, and by about 0.3 e at most, in perchlorates, where our DFT code's match a calculation with all the electrons."}, "notes": ["Sites are numbered by element in the order of the structure's list, and are given only where an element's atoms differ by 0.05 e or more.", "A Bader charge is not an oxidation state: in a salt it's usually smaller, and in an alloy it also counts how the atoms share the space.", "Our own script averages the atoms' charges, and gives any maximum of the density on a bond between two like atoms of a non-metal or metalloid to those atoms.", "Electrons between the atoms, as in an electride, count as an atom's unless the density has a maximum there."], "structure": {"cell": {"a": 8.851, "c": 5.338}, "sites": [["Sr", "2a", 0, 0, 0], ["Pd", "8i", 0.3423, 0, 0], ["Pd", "8j", 0.2745, 0.5, 0], ["Ga", "8f", 0.25, 0.25, 0.25]], "relaxed_in": "r²SCAN", "starting_structure": "a calculated one from the Alexandria database"}, "values": {"mean_charges_e": {"Sr": 1.39, "Pd": -0.4, "Ga": 0.46}, "charges_of_unlike_sites_e": {"Pd1": -0.34, "Pd2": -0.46}, "mean_basin_volumes_Å3": {"Sr": 16.4, "Pd": 17.8, "Ga": 12.7}}, "ground_state": {"method": "r²SCAN", "program": "our DFT code", "energy_above_hull_meV_per_atom": 76, "magnetic_order": "none"}, "run_times": {"this_property": ["Our DFT code, r²SCAN single point with Bader charges (13 atoms, 500 k-points): 65 s on 4 vCPUs (Intel Xeon)."]}}